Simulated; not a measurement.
{"formula": "LaRuRhAs2", "space_group": "I-4m2", "property": "Mössbauer parameters", "of": {"nucleus": "99Ru"}, "method": {"name": "r²SCAN", "program": "dft", "known_error": "In our tests its isomer shifts missed 11 measured ones by 0.06 mm/s on average, of a range of 1.9."}, "notes": ["The parameters are for atoms at rest. Velocities are for the γ ray of 89.4 keV. The coupling is eQVzz, for the excited level's tabulated quadrupole moment Q of +231 mb (Stone, IAEA, INDC(NDS)-0833, 2021).", "The isomer shift is against Ru metal, from the density at the nucleus by a straight line that is fitted to the measured shifts of 11 sites. Four of those are complex ions, which we calculated in salts of our own choice. We haven't compared this nucleus's calculated couplings with measured ones."], "structure": {"cell": {"a": 4.075, "c": 11.638}, "sites": [["La", "2a", 0, 0, 0], ["Ru", "2c", 0, 0.5, 0.25], ["Rh", "2d", 0, 0.5, 0.75], ["As", "4e", 0, 0, 0.3638]], "relaxed_in": "r²SCAN", "starting_structure": "a calculated one from the Alexandria database"}, "values": {"sites": {"Ru": {"isomer_shift_mm_per_s": -0.54, "quadrupole_coupling_mm_per_s": -0.02, "Vzz_1e21_V_per_m2": -0.23, "asymmetry": 0, "Vzz_axis": "along c"}}}, "ground_state": {"method": "r²SCAN", "program": "dft", "energy_above_hull_meV_per_atom": 32, "magnetic_order": "none"}, "notes_on_the_results": {"notes": ["By Löwdin's projections, Ru's d orbitals hold 7.48 electrons, and dxy + dx²−y² − (dxz + dyz)/2 − dz² is −0.16, with z along the axis of Vzz. These counts move charge from anions to cations, so they compare only between sites with like neighbours, and to about 0.03 electron. A positive imbalance makes Vzz more positive, but uneven p orbitals, which aren't counted, often outweigh it."]}, "run_times": {"this_property": ["r²SCAN single point with electric field gradients, 2 runs (5 atoms): 26 s (1,944 k-points) and 54 s (4,000 k-points) on 4 vCPUs (AMD EPYC).", "r²SCAN single point (5 atoms, 864 k-points): 20 s on 4 vCPUs (AMD EPYC).", "Together these used 6.7 vCPU-minutes."]}}